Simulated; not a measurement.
{"formula": "Li3TeI", "space_group": "P2_1/m", "property": "relaxed structure and formation energy", "method": {"name": "r²SCAN+rVV10", "program": "our DFT code"}, "notes": ["A learned potential took the relaxation's first steps, and DFT finished it. No distortion of lower symmetry was looked for, except any that an order of spins or orbitals brings, so the crystal may be unstable against one.", "The values with spin–orbit coupling rest on a further run, with no atom moved. All the others leave it out. In our tests on six compounds, our DFT code and VASP differed by 0.01 eV per atom on average in the coupling's effect on the formation energy.", "The hull is built from a list of measured and predicted phases of these elements, in the same method. Most of those were relaxed by a learned potential and then loosely by DFT, which in a few left the potential's cell as it was.", "A label such as Li1 counts that element's sites, in the structure's order.", "The formation energy is relative to bcc Li, trigonal Te and solid I₂.", "Our list of phases has no other structure of this formula, so none was compared.", "The gap in r²SCAN+rVV10 is typically 20 to 30% too narrow, by our tests.", "With spin–orbit coupling a gap in r²SCAN+rVV10 is usually too narrow, so it needn't be nearer the real one than the gap without."], "values": {"formation_energy_eV_per_atom": -1.216, "energy_above_hull_meV_per_atom": 37, "cohesive_energy_eV_per_atom": 2.98, "band_gap_eV": 3.23, "gap_is_direct": false, "least_direct_gap_eV": 3.25, "density_g_per_cm3": 3.39, "volume_Å3_per_atom": 27.0, "magnetic_order": "none", "formation_energy_with_spin_orbit_eV_per_atom": -1.205, "band_gap_with_spin_orbit_eV": 3.01, "least_direct_gap_with_spin_orbit_eV": 3.01, "dimensions_of_bonding": 3, "is_polar": false, "nearest_neighbours_Å": {"Li–Te": 2.7, "Li–I": 2.77}, "neighbours": {"Li1": "3 Te (1 at 2.74 and 2 at 2.79 Å) and 1 I at 2.92 Å [LiTe₃I tetrahedron, angles 104 to 120°]", "Li2": "3 Te (2 at 2.77 and 1 at 2.79 Å) and 1 I at 2.87 Å [LiTe₃I tetrahedron, angles 105 to 112°]", "Li3": "1 Te at 2.70 Å and 3 I (2 at 2.77 and 1 at 2.83 Å) [LiTeI₃ tetrahedron]", "Te": "7 Li at 2.70 to 2.79 Å", "I": "5 Li at 2.77 to 2.92 Å"}, "shortest_distances_of_other_pairs_Å": {"Li–Li": 3.17}, "lowest_mixture_of_other_formulas": [{"formula": "Li2Te", "space_group": "Fm-3m", "share_of_atoms": 0.6, "formation_energy_eV_per_atom": -1.178, "structure_is_from": "the Materials Project"}, {"formula": "LiI", "space_group": "Fm-3m", "share_of_atoms": 0.4, "formation_energy_eV_per_atom": -1.365, "structure_is_from": "the Materials Project"}], "energy_above_that_mixture_meV_per_atom": 37}, "structure": {"cell": {"a": 7.745, "b": 4.563, "c": 7.972, "beta": 106.61}, "sites": [["Li", "2e", 0.108, 0.25, 0.1303], ["Li", "2e", 0.3682, 0.25, 0.8875], ["Li", "2e", 0.6331, 0.25, 0.6217], ["Te", "2e", 0.7432, 0.25, 0.9757], ["I", "2e", 0.2523, 0.25, 0.5113]], "relaxed_in": "r²SCAN+rVV10", "before_relaxation": {"source": "a calculated one from the Alexandria database", "space_group": "P2_1/m", "cell": {"a": 7.887, "b": 4.607, "c": 8.078, "beta": 107.2}, "sites": [["Li", "2e", 0.1103, 0.25, 0.1266], ["Li", "2e", 0.3706, 0.25, 0.8877], ["Li", "2e", 0.6327, 0.25, 0.6248], ["Te", "2e", 0.7442, 0.25, 0.9789], ["I", "2e", 0.2585, 0.25, 0.5083]]}}, "notes_on_the_results": {"notes": ["Through its 3 Te and 1 I, Li1 shares edges with 5 Li, and corners with 12 Li (Li–Te/I–Li 103 to 176°). Through its 3 Te and 1 I, Li2 shares edges with 4 Li, and corners with 14 Li (Li–Te/I–Li 103 to 176°). Through its 1 Te and 3 I, Li3 shares edges with 5 Li, and corners with 8 Li (Li–Te/I–Li 111 to 116°).", "The relaxed crystal is itself among the listed phases, one from Alexandria.", "No moments survive from a start with parallel spins.", "The band gap is indirect, from the zone-boundary point k = (0, 0, 0.5) to Γ. The least direct gap lies at Γ. Here k is in the reciprocal axes of the conventional cell."], "on_the_method": {"known_error": "On compounds with a large volume per atom in our tests, it missed measured formation enthalpies by 0.06 eV per atom and volumes by 1.7% on average. Its competing phases and elements may have used any of our builds. Put on one zero, their energies agreed within 0.13 meV per atom in nine of ten, but about one magnetic run in fifty ended in another state."}}, "run_times": {"relaxation_and_ground_state": ["The learned potential PET-MAD, first guess at the structure, which DFT may not use (10 atoms): 10 s on 4 vCPUs (AMD EPYC).", "Our DFT code, r²SCAN+rVV10 single point, 2 runs (10 atoms, 32 k-points): 8 s and 14 s (spin-polarised) on 4 vCPUs (Intel Xeon).", "Our DFT code, r²SCAN+rVV10 single point (10 atoms, 144 k-points): 6 s on 16 vCPUs (Intel Xeon).", "Our DFT code, r²SCAN+rVV10 relaxation (10 atoms, 32 k-points, 4 steps): 6 s on 16 vCPUs (Intel Xeon).", "Our DFT code, r²SCAN+rVV10 single point with band energies (10 atoms, 32 k-points, bands at 102 k-points): 8 s on 16 vCPUs (Intel Xeon).", "Our DFT code, r²SCAN+rVV10 single point with band energies, 2 runs (10 atoms, 32 k-points): 5 s (bands at 11 k-points) and 20 s (bands at 37 k-points) on 4 vCPUs.", "Our DFT code, r²SCAN+rVV10+SOC single point with band energies, 2 runs (10 atoms, 32 k-points): 5 s (bands at 12 k-points) and 9 s (with a search for the band edges over many further k-points) on 16 vCPUs (Intel Xeon).", "Together these used 13 vCPU-minutes."]}}